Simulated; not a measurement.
{"formula": "CuMnBr4", "space_group": "P2", "property": "magnetic ground state among collinear orders", "method": {"name": "r²SCAN+U+rVV10 (U = 1.7 eV on Mn)", "program": "dft", "known_error": "On oxides and halides with a U in our tests, it told rightly whether a magnet has a net moment or is an antiferromagnet in 158 of 184, missed measured ordered moments by 0.3 μB on average, and gave an order to 10 of 11 that really have none. Its competing phases and elements may have used any of our builds. Put on one zero, their energies agreed within 0.13 meV per atom in nine of ten, but about one magnetic run in fifty ended in another state."}, "notes": ["The moments are spins alone, and a site's is that within a sphere whose radius is about 0.4 of its atom's shortest bond.", "A label such as Cu1 counts that element's sites, in the structure's order.", "The polarisation is averaged over about 0.1 eV.", "r²SCAN binds monovalent Cu in halides too weakly against divalent Cu and the metal, by 0.3 to 0.5 eV for each Cu atom in our tests against measurement. So it makes the real CuCl, CuBr and CuI unstable, and halides with less Cu too stable."], "caution": "Some of these results are doubtful; see the notes after them.", "values": {"magnetic_order": "ferrimagnetic", "kind_of_order_is_decided_in_this_method": false, "net_moment_μB_per_formula_unit": 4.0, "magnetisation_T": 0.31, "site_moments_μB": {"Cu1": -0.5, "Cu2": -0.44, "Mn2": 4.43, "Mn1": 4.5, "Br4": -0.08, "Br1": -0.11}, "spin_polarisation_at_fermi_level_percent": 100, "whole_band_gap_of_the_insulating_spin_eV": 3.82, "list_of_orders": [{"order": "parallel spins on Mn2 and Mn1 with Cu1 and Cu2 opposed", "energy_meV_per_magnetic_atom": 0}, {"order": "spins opposed in all of the Mn1–Mn2 pairs at 3.75 Å, none of the Mn2–Mn2 pairs at 6.39 Å and all of the Mn1–Mn2 pairs at 6.64 Å", "energy_meV_per_magnetic_atom": 23}, {"order": "spins opposed in none of the Mn1–Mn2 pairs at 3.75 Å, all of the Mn2–Mn2 pairs at 6.39 Å and none of the Mn1–Mn2 pairs at 6.64 Å", "energy_meV_per_magnetic_atom": 50}]}, "structure": {"cell": {"a": 6.39, "b": 7.675, "c": 6.495, "beta": 107.2}, "sites": [["Cu", "1a", 0, 0, 0], ["Cu", "1c", 0.5, 0.2555, 0], ["Mn", "1a", 0, 0.5053, 0], ["Mn", "1b", 0, 0.7501, 0.5], ["Br", "2e", 0.2282, 0.0042, 0.7634], ["Br", "2e", 0.2462, 0.5006, 0.7438], ["Br", "2e", 0.2471, 0.7565, 0.2495], ["Br", "2e", 0.268, 0.2505, 0.226]], "relaxed_in": "r²SCAN+U+rVV10 (U = 1.7 eV on Mn)", "starting_structure": "a calculated one from the Alexandria database"}, "ground_state": {"method": "r²SCAN+U+rVV10", "program": "dft", "energy_above_hull_meV_per_atom": 52}, "notes_on_the_results": {"notes": ["By their coarse meshes of k-points, the list's energies can be several meV off.", "The crystal's relaxation began in space group P222 with 12 atoms in the primitive cell, and didn't keep that symmetry.", "The magnetic order is undecided, since the lowest states are too close to rank with confidence. One of them has opposed spins and no net moment, and the values are for another. The pairs that Br bridges at over 140° are Cu–Br–Mn at 5.39 Å (178°) and 5.45 Å (172°), all opposed.", "This is the lowest state found from 47 collinear starts. The list's distances and energies, per Mn, are from rougher runs with fewer k-points, on one structure close to the final one. The comparison of the orders leaves out another run of the search, which is ferrimagnetic, with a net 0.0 μB per formula unit, and lies 1.8 meV per Mn above this state, though it has 94% of this state's k-points. The list leaves out further states, from +51 up.", "Parallel spins gain 347 meV per Mn by a distortion that changes the crystal's symmetry, to which an opposed order led.", "The electrons with a U may settle in several states, and this is the lowest that a search found in this cell.", "It is a half-metal, with its gap in the minority spin.", "The crystal comes out as a metal with its U, which suits insulators: a U favours moments, and an order of charges or orbitals that would open a gap can be missed."]}}